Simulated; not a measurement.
{"stack_from_the_bottom_up": "Ru(0001) | Al-terminated Al2Ti(001)", "subject": "The electrical resistance and the adhesion of a clean, sharp join of two conductors, as at the floor of a via in a chip's wiring.", "series": ["Sharp joins with Ru(0001) (what changes is the other conductor, and with it the match of the lattices)", "Sharp joins with Al-terminated Al2Ti(001) (what changes is the other conductor, and with it the match of the lattices)"], "method": {"structure": "Plane-wave PAW r²SCAN in our DFT code, at 0 K, with a smooth cutoff centred on 450 eV and no spin–orbit coupling. The slab has 135 atoms and 95 Å², with vacuum beyond it and a dipole correction. Its crystals share one plane lattice, at which each bulk was relaxed along the normal. Each lead's outer planes keep that bulk's spacing, and the upper ones move as one block. The rest was relaxed with 8 k-points in the plane and 0.2 eV of Gaussian smearing, without spin.", "search": "The learned potentials PET-MAD-XS and PET-MAD proposed forms, in 360 relaxations and short anneals. Those varied each crystal's translation and twin, and the number of each lead's atoms at its face (by whole formula units), which come from or go to its bulk. 2 of 2 independent searches ended within 0.01 J/m² of PET-MAD's lowest. r²SCAN relaxed 6 forms, and the lowest that kept both leads' crystals whole is given, whose start PET-MAD had put 0.02 J/m² over its own. The faces, their terminations and orientation, and the repeat were chosen, and not searched. The interfaces were kept sharp, so mixing and reaction weren't tried.", "resistance": "Landauer transmission at zero bias between two semi-infinite perfect crystals, from plane-wave PAW DFT in our DFT code, in r²SCAN, PBEsol and LAK (the meta-GGA of Lebeda, Aschebrock and Kümmel), all on one structure. The junction's potential comes from a slab of 282 atoms, with about 15 Å or more of each crystal, k-points that span 38 Å or more, a Gaussian smearing of 0.1 eV and no search for lower electronic states. Each crystal's potential comes from a bulk run of its own. The plane waves fade out smoothly around 450 eV in r²SCAN, 360 eV in PBEsol and 570 eV in LAK. The conductance per area, G, is averaged over the electrons' energies at 300 K, with the atoms at rest, and is summed over 50 inequivalent k-points in r²SCAN, on a fixed mesh of 12×8. With G₁ and G₂ the perfect crystals' ballistic conductances, the specific resistance is 1/G − (1/G₁ + 1/G₂)/2, a formula that takes the arriving electrons' directions to be randomised. 1 fΩ m² is 10⁻¹⁵ Ω m².", "adhesion": "The work of adhesion parts two materials. A bare lead is left with a perfect, pure face, for which any atoms come from or go to its bulk. Each half keeps the stack's plane lattice, and was shaken and relaxed by r²SCAN, with no search for reconstructions. The energies are single points with 20 k-points and 0.15 eV of smearing, extrapolated to none, each with a search for lower electronic states, which tries other magnetic orders in r²SCAN only. PBEsol and RPBE use r²SCAN's structures, scaled evenly to their own mean volume of the two leads."}, "checks_and_errors": {"resistance": "This method missed its lab check. On sharp joins of 27 pairs of elemental metals, the main method differed from the resistances measured in cold, mostly sputtered multilayers by a factor of 1.8 on average, with 16 too high, and several off by over threefold. A magnet counted by a quarter of the sum of its two spins' resistances. Without the 4 pairs that mix most in those samples the mean factor was 1.6. Where two pairs' measurements differ by over 75%, it ordered them rightly 83% of the time. Through a layer of h-BN it was many orders of magnitude under the one measurement, whose transferred sheet may not have been in clean contact. We found no usable measurement for a conducting liner, a residue or a compound's join. As a second code, SIESTA with TBtrans repeated 88 of our smaller junctions in PBEsol, on the same structures and by the same formula. Of those, 53 had a liner or residue, and 81 were drawn at random. It gave no result on 2 more. It hadn't finished 2 more. Our DFT code's whole resistance differed from SIESTA's by a median 1.9%, and by at most 17%.", "adhesion": "Works of adhesion missed our lab check, on 12 similar pairs, nearly all with Cu. Clean cells at 0 K differed from the measurements, most of which were made hot, by 99% of their size on average (10 too high).", "our_tests_of_these_stacks": "In 12 stacks, longer leads with refined k-points moved the resistance by under 4%, but by 9% through graphene. In eight, denser k-points moved the work by under 1%. Relaxing 4 Å more of each lead moved the work by up to 3%, and the resistance by up to 4% in six joins and by 5, 9 and 21% through three crystalline films. In 12 joins drawn at random, a search of twice the effort from another seed found a form over 0.01 J/m² lower once, by 0.02 J/m². Another orientation can change both values far more. ", "limits": "A real join is often rough, mixed or contaminated. A small repeat has no widely spaced misfit dislocations, and fixes the crystals' orientation and strain."}, "layers_in_r²SCAN": {"lower Ru": {"crystal": "hcp", "surface_cells": 15, "principal_strains_in_the_plane_percent": [1.6, -1.8], "strain_along_the_normal_percent": 0.1}, "upper Al2Ti": {"crystal": "space group Cmmm", "axes_of_its_indices_A": [3.9, 12.1, 4.0], "surface_cells": 4, "principal_strains_in_the_plane_percent": [1.8, -1.5], "strain_along_the_normal_percent": -0.1, "least_angle_between_its_closest_rows_and_those_of_the_crystal_below_deg": 13}, "atoms_added_to_the_lower_and_the_upper_lead's_perfect_face": [0, 0]}, "resistance": {"by_method": {"r²SCAN": {"specific_resistance_fOhm_m2": 3.78, "conductance_per_fOhm_m2": 0.1803, "perfect_crystal's_ballistic_conductance_per_fOhm_m2": {"lower Ru": 1.68, "upper Al2Ti": 0.34}, "percent_of_channels_reflected": {"lower Ru": 89.3, "upper Al2Ti": 47.0}, "percent_that_must_reflect_for_want_of_a_channel_at_the_same_wavevector_of_this_cell": {"lower Ru": 80.0, "upper Al2Ti": 2.0}, "change_in_the_resistance_on_every_other_k_point_percent": -2.3}, "PBEsol": {"specific_resistance_fOhm_m2": 3.68, "conductance_per_fOhm_m2": 0.1856, "perfect_crystal's_ballistic_conductance_per_fOhm_m2": {"lower Ru": 1.67, "upper Al2Ti": 0.355}, "percent_of_channels_reflected": {"lower Ru": 88.9, "upper Al2Ti": 47.7}, "percent_that_must_reflect_for_want_of_a_channel_at_the_same_wavevector_of_this_cell": {"lower Ru": 79.0, "upper Al2Ti": 0.0}, "change_in_the_resistance_on_every_other_k_point_percent": -2.7}, "LAK": {"specific_resistance_fOhm_m2": 3.78, "conductance_per_fOhm_m2": 0.1803, "perfect_crystal's_ballistic_conductance_per_fOhm_m2": {"lower Ru": 1.69, "upper Al2Ti": 0.34}, "percent_of_channels_reflected": {"lower Ru": 89.3, "upper Al2Ti": 47.0}, "percent_that_must_reflect_for_want_of_a_channel_at_the_same_wavevector_of_this_cell": {"lower Ru": 80.0, "upper Al2Ti": 0.0}, "change_in_the_resistance_on_every_other_k_point_percent": -1.8}}, "range_across_methods_as_percent_of_their_mean": 2.7, "what_it_adds_to_a_via_of_10_by_10_nm_in_r²SCAN_ohm": 37.8, "specific_resistance_if_the_join_scattered_every_electron_at_random_from_r²SCAN's_leads_fOhm_m2": 1.77}, "adhesion": {"lower Ru | upper Al2Ti": {"work_of_adhesion_J_m2": {"r²SCAN": 4.05, "PBEsol": 4.2, "RPBE": 3.46}, "work_functions_of_the_parted_faces_in_r²SCAN_eV": {"lower half": 4.97, "upper half": 4.11}}}, "with_copper_for_comparison": {"Cu(111) | Ru(0001)": {"specific_resistance_fOhm_m2": {"r²SCAN": 1.05, "PBEsol": 1.06, "LAK": 1.04}, "work_of_adhesion_J_m2": {"r²SCAN": 3.33, "PBEsol": 3.56, "RPBE": 2.57}}, "Cu(111) | Al-terminated Al2Ti(001)": {"specific_resistance_fOhm_m2": {"r²SCAN": 4.35, "PBEsol": 4.26, "LAK": 4.42}, "work_of_adhesion_J_m2": {"r²SCAN": 2.95, "PBEsol": 3.07, "RPBE": 2.35}}}, "bonds_and_charges_in_r²SCAN": {"lower Ru | upper Al2Ti": {"spacing_of_the_two_first_layers_A": 2.16, "their_ranges_of_heights_A": [0.36, 0.21], "pairs_of_the_two_materials": {"Ru-Al": {"shortest_A": 2.39, "within_3.19_A": {"per_nm2": 36.9, "mean_A": 2.7}}}, "atoms_at_the_interface": {"lower Ru": {"Ru": {"atoms": 15, "mean_bader_charge_e": -0.64, "mean_hirshfeld_moment_muB": 0.0}}, "upper Al2Ti": {"Al": {"atoms": 12, "mean_bader_charge_e": 0.58, "mean_hirshfeld_moment_muB": 0.0}}}}, "the leads' deeper relaxed planes": {"lower Ru": {"Ru": {"atoms": 30, "mean_bader_charge_e": 0.01, "mean_hirshfeld_moment_muB": 0.0}}, "upper Al2Ti": {"Ti": {"atoms": 8, "mean_bader_charge_e": 0.83, "mean_hirshfeld_moment_muB": -0.02}, "Al": {"atoms": 16, "mean_bader_charge_e": -0.45, "mean_hirshfeld_moment_muB": 0.0}}}, "net_bader_charge_e_per_nm2": {"lower Ru": -9.8, "upper Al2Ti": 9.8}}, "structure": {"about": "The relaxed slab. Its first 30 atoms and its next 24 are perfect crystal, which the lower and the upper lead continue.", "cell_A": [[7.9701, 0.0, 0.0], [-3.985, 11.8922, 0.0], [0.0, 0.0, 33.0]], "atoms_A": [["Ru", 0.0, 0.006, 8.632], ["Ru", 6.642, 2.384, 8.632], ["Ru", 5.313, 4.763, 8.632], ["Ru", 3.985, 7.141, 8.632], ["Ru", 2.657, 9.52, 8.632], ["Ru", 5.313, 0.006, 8.632], ["Ru", 3.985, 2.384, 8.632], ["Ru", 2.657, 4.763, 8.632], ["Ru", 1.328, 7.141, 8.632], ["Ru", 0.0, 9.52, 8.632], ["Ru", 2.657, 0.006, 8.632], ["Ru", 1.328, 2.384, 8.632], ["Ru", 0.0, 4.763, 8.632], ["Ru", -1.328, 7.141, 8.632], ["Ru", -2.657, 9.52, 8.632], ["Ru", -2.657, 11.093, 6.5], ["Ru", 0.0, 1.58, 6.5], ["Ru", -1.328, 3.958, 6.5], ["Ru", 5.313, 6.337, 6.5], ["Ru", 3.985, 8.715, 6.5], ["Ru", 2.657, 11.093, 6.5], ["Ru", 5.313, 1.58, 6.5], ["Ru", 3.985, 3.958, 6.5], ["Ru", 2.657, 6.337, 6.5], ["Ru", 1.328, 8.715, 6.5], ["Ru", 0.0, 11.093, 6.5], ["Ru", 2.657, 1.58, 6.5], ["Ru", 1.328, 3.958, 6.5], ["Ru", 0.0, 6.337, 6.5], ["Ru", -1.328, 8.715, 6.5], ["Ti", 5.228, 0.227, 23.197], ["Ti", 3.236, 6.173, 23.197], ["Ti", 1.243, 0.227, 23.197], ["Ti", -0.749, 6.173, 23.197], ["Ti", -0.749, 9.895, 23.197], ["Ti", 1.243, 3.949, 23.197], ["Ti", 3.236, 9.895, 23.197], ["Ti", 5.228, 3.949, 23.197], ["Al", 3.236, 2.088, 23.197], ["Al", 1.243, 8.034, 23.197], ["Al", 7.221, 2.088, 23.197], ["Al", 5.228, 8.034, 23.197], ["Al", 5.228, 2.088, 25.191], ["Al", 3.236, 8.034, 25.191], ["Al", 1.243, 2.088, 25.191], ["Al", -0.749, 8.034, 25.191], ["Al", 1.243, 10.086, 25.191], ["Al", 3.236, 4.14, 25.191], ["Al", -2.742, 10.086, 25.191], ["Al", -0.749, 4.14, 25.191], ["Al", 3.236, 0.035, 25.191], ["Al", 1.243, 5.981, 25.191], ["Al", 7.221, 0.035, 25.191], ["Al", 5.228, 5.981, 25.191], ["Ru", -2.658, 11.138, 14.993], ["Ru", -0.038, 1.558, 14.996], ["Ru", 6.582, 3.904, 14.978], ["Ru", 5.327, 6.365, 14.94], ["Ru", 4.011, 8.725, 14.946], ["Ru", 2.631, 11.046, 14.933], ["Ru", 5.32, 1.484, 14.907], ["Ru", 4.038, 3.919, 15.0], ["Ru", 2.702, 6.322, 15.093], ["Ru", 1.325, 8.671, 15.043], ["Ru", 0.018, 11.056, 14.932], ["Ru", 2.689, 1.569, 15.019], ["Ru", 1.309, 3.965, 15.27], ["Ru", -0.041, 6.319, 15.057], ["Ru", -1.354, 8.747, 14.946], ["Ru", -0.002, 0.009, 12.874], ["Ru", 6.64, 2.373, 12.88], ["Ru", 5.31, 4.776, 12.887], ["Ru", 3.981, 7.141, 12.894], ["Ru", 2.647, 9.49, 12.881], ["Ru", 1.328, 11.854, 12.829], ["Ru", 3.983, 2.378, 12.89], ["Ru", 2.648, 4.742, 12.959], ["Ru", 1.329, 7.093, 12.96], ["Ru", 0.006, 9.5, 12.877], ["Ru", 2.653, 0.018, 12.877], ["Ru", 1.329, 2.4, 12.928], ["Ru", 0.0, 4.74, 12.949], ["Ru", -1.322, 7.154, 12.882], ["Ru", -2.66, 9.55, 12.859], ["Ru", -2.656, 11.099, 10.758], ["Ru", 0.006, 1.585, 10.766], ["Ru", -1.326, 3.961, 10.772], ["Ru", 5.315, 6.337, 10.765], ["Ru", 3.985, 8.707, 10.761], ["Ru", 2.662, 11.08, 10.752], ["Ru", 5.313, 1.578, 10.763], ["Ru", 3.981, 3.961, 10.775], ["Ru", 2.655, 6.32, 10.786], ["Ru", 1.328, 8.686, 10.771], ["Ru", -0.006, 11.085, 10.752], ["Ru", 2.653, 1.586, 10.768], ["Ru", 1.328, 3.958, 10.793], ["Ru", 0.004, 6.321, 10.782], ["Ru", -1.328, 8.712, 10.759], ["Al", -0.59, 4.183, 17.292], ["Al", -2.743, 9.842, 17.116], ["Al", 1.268, 2.083, 17.12], ["Al", -0.687, 7.883, 17.121], ["Al", 1.259, 10.178, 17.094], ["Al", 3.092, 4.156, 17.285], ["Al", 3.13, 0.073, 17.112], ["Al", 1.269, 6.026, 17.255], ["Al", 5.226, 2.461, 17.088], ["Al", 3.132, 7.983, 17.119], ["Al", 7.324, 0.129, 17.117], ["Al", 5.197, 5.803, 17.295], ["Ti", 5.23, 0.231, 19.199], ["Ti", 3.197, 6.164, 19.281], ["Ti", 1.246, 0.157, 19.225], ["Ti", -0.72, 6.158, 19.284], ["Ti", -0.759, 9.918, 19.217], ["Ti", 1.254, 3.962, 19.288], ["Ti", 3.242, 9.934, 19.22], ["Ti", 5.228, 3.966, 19.304], ["Al", 3.227, 2.074, 19.164], ["Al", 1.24, 8.079, 19.171], ["Al", 7.238, 2.085, 19.167], ["Al", 5.223, 8.004, 19.174], ["Al", 5.23, 2.073, 21.205], ["Al", 3.236, 8.049, 21.205], ["Al", 1.245, 2.068, 21.205], ["Al", -0.754, 8.047, 21.205], ["Al", 1.243, 10.092, 21.206], ["Al", 3.232, 4.128, 21.243], ["Al", -2.74, 10.079, 21.218], ["Al", -0.741, 4.129, 21.241], ["Al", 3.239, 0.035, 21.21], ["Al", 1.242, 5.998, 21.244], ["Al", 7.217, 0.036, 21.211], ["Al", 5.225, 5.995, 21.234]]}, "run_times": ["r²SCAN relaxation of a bulk crystal, in our DFT code (2 atoms): 7 s on 8 vCPUs (AMD EPYC).", "r²SCAN relaxation of a bulk crystal, in our DFT code (6 atoms): 13 s on 16 vCPUs (AMD EPYC).", "r²SCAN relaxation of the bulk crystals on their common plane lattice, in our DFT code (6 atoms): 31 s on 16 vCPUs (AMD EPYC).", "search for the stack's forms with the learned potentials PET-MAD-XS and PET-MAD, 2 runs (135 atoms): 590 to 593 s each on 16 vCPUs (AMD EPYC).", "r²SCAN relaxation of the stack, in our DFT code, 6 runs (135 to 138 atoms): 328 to 7,638 s each on 16 vCPUs (Intel Xeon).", "r²SCAN single point of a strained bulk crystal, in our DFT code (6 atoms): 96 s on 16 vCPUs (Intel Xeon).", "r²SCAN single point, in our DFT code (135 atoms): 153 s on one H100.", "r²SCAN relaxation of one of the parted halves, in our DFT code, 2 runs (60 to 75 atoms): 62 to 109 s each on 16 vCPUs (AMD EPYC, Intel Xeon).", "r²SCAN single point, in our DFT code, 2 runs (60 to 75 atoms): 1,181 to 1,775 s each on 16 vCPUs (AMD EPYC, Intel Xeon).", "PBEsol relaxation of a bulk crystal, in our DFT code (2 atoms): 10 s on 8 vCPUs (AMD EPYC).", "PBEsol relaxation of a bulk crystal, in our DFT code (6 atoms): 18 s on 16 vCPUs (AMD EPYC).", "PBEsol single point, in our DFT code, 2 runs (60 to 75 atoms): 158 to 563 s each on 16 vCPUs (AMD EPYC, Intel Xeon).", "RPBE relaxation of a bulk crystal, in our DFT code (2 atoms): 7 s on 8 vCPUs (AMD EPYC).", "RPBE relaxation of a bulk crystal, in our DFT code (6 atoms): 21 s on 16 vCPUs (AMD EPYC).", "RPBE single point, in our DFT code, 2 runs (60 to 75 atoms): 243 to 584 s each on 16 vCPUs (AMD EPYC, Intel Xeon).", "PBEsol single point, in our DFT code (135 atoms): 34 s on one H100.", "RPBE single point, in our DFT code (135 atoms): 41 s on one H100.", "r²SCAN transmission in our DFT code (282 atoms): 152 s on one H100.", "PBEsol transmission in our DFT code (282 atoms): 136 s on one H100.", "LAK transmission in our DFT code (282 atoms): 190 s on one H100."]}